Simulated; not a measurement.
{"formula": "Na4CoCr3O8", "space_group": "C2/m", "property": "band gap", "method": {"name": "HSE06, without phonons or spin–orbit coupling", "program": "dft", "known_error": "In our tests on 44 magnetic insulators of 3d metals, HSE06 missed the measured gap, mostly an edge of absorption, by 0.7 eV on average, and was usually too wide."}, "notes": ["Whether the gap is direct is left open, since the calculated cell is nearly 4 copies of a smaller one, whose bands it folds together.", "If this gap lies between the filled and the empty d levels of Co, HSE06 may overstate it, since in pyrite it sets such levels over 1 eV farther apart than GW does (Zhang and Jiang, 2021, Front. Chem. 9, 747972).", "Excitations within a partly filled d shell can absorb light far below this gap.", "The remaining notes are on the crystal's structure and ground state.", "r²SCAN+U can choose the wrong magnetic order, or give one to a crystal that really has none."], "caution": "The crystal's structure or ground state is in some doubt; see the notes after the results.", "structure": {"cell": {"a": 10.214, "b": 5.93, "c": 6.271, "beta": 122.77}, "sites": [["Na", "2a", 0, 0, 0], ["Na", "2b", 0, 0.5, 0], ["Na", "4e", 0.25, 0.25, 0], ["Co", "2c", 0, 0, 0.5], ["Cr", "2d", 0, 0.5, 0.5], ["Cr", "4f", 0.25, 0.25, 0.5], ["O", "4i", 0.2296, 0, 0.696], ["O", "4i", 0.2663, 0, 0.2997], ["O", "8j", 0.0164, 0.246, 0.3033]], "relaxed_in": "r²SCAN+U (U = 2.3 eV on Co and 1 eV on Cr)", "starting_structure": "a calculated one from the Alexandria database"}, "values": {"band_gap_eV": 3.3, "gap_type": null, "least_direct_gap_eV": null, "sizes_of_the_largest_moments_within_atomic_spheres_μB": {"Cr": 2.47}}, "ground_state": {"method": "r²SCAN+U", "program": "dft", "energy_above_hull_meV_per_atom": 8, "band_gap_eV": 1.88, "magnetic_order": "ferrimagnetic"}, "notes_on_the_results": {"notes": ["The remaining notes are on the crystal's structure and ground state.", "The crystal's structure is within 0.1 Å of space group R-3m.", "The crystal's relaxation began in space group R-3m with 16 atoms in the primitive cell, and didn't keep that symmetry.", "A non-collinear magnetic order, of which none was calculated, is likely to be lower."]}, "run_times": {"this_property": ["HSE06 single point with band energies (16 atoms, 60 k-points, bands at 7 k-points, spin-polarised): 3.1 min on 16 vCPUs (Intel Xeon)."]}}